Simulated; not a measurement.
{"property": "hyperfine couplings of a paramagnetic defect, as ESR and ENDOR would see them", "host": "β-Si₃N₄", "formula": "Si3N4", "defect": "Hf on a site of Si next to Si on a site of N", "symbol": "Hf_Si–Si_N", "charge": 0, "spin_S": "1/2", "lies_on": "site 2 of N's 2 kinds (3 Si at a mean 1.74 Å in the crystal)", "method": "Every coupling is calculated by DFT, and not measured, in the plane-wave PAW program VASP 6.6.1 (a patched build), with the tensors as in Szász, Hornos, Marsman and Gali (Phys. Rev. B 88, 075202). Each is under its method's name: the screened hybrid HSE06; DD-PBE0, an unscreened hybrid with a share of 1/ε∞ = 0.248 of exact exchange (with ε∞ from r²SCAN in our DFT code); the meta-GGA r²SCAN; or the GGA PBEsol. With less exact exchange a trapped carrier tends to spread further. The cell has 168 sites, on r²SCAN's lattice from our DFT code, with the Γ point alone, a cutoff of 400 eV and the PAW files Hf_sv, N and Si_GW. The starting structure and the spin came from an earlier search over sites, shapes and spins, in r²SCAN and HSE06 in our DFT code. HSE06 relaxed it at that spin, aiming at forces under 0.05 eV/Å. Each method was then made self-consistent at that one structure and spin, from HSE06's orbitals. The contact term includes VASP's perturbative term for the core's polarisation at N, which VASP finds with a GGA's potential in every method. It leaves out the frozen core's polarisation at Hf and Si. No quadrupole coupling is given for Hf, as the field gradient there depends too much on the PAW file or on spin–orbit coupling. The calculation is scalar-relativistic, with no spin–orbit coupling, and so has no g shift and no orbital term. It has no vibrations either. Nuclear spins, moments and abundances are from EasySpin's table, after Stone (IAEA INDC(NDS)-0658 and 0650).", "lab_check": "For nuclei other than transition-metal guests' own, the method passed its check against 73 measured couplings of 45 centres: HSE06's median error in a coupling's size was 7%, with 65 within 30%. DD-PBE0's was 7%, r²SCAN's 10% and PBEsol's 19%. HSE06's median error in 16 measured quadrupole couplings' sizes was 8%, and 58 of 71 centres had the point group of their source's model. Signs weren't checked, and many of the measured values were read from abstracts or from others' tables. Another 8 measured centres have no finished calculation.", "known_error": "In tests in HSE06 on a few centres, the largest coupling of the atom with the most spin changed by up to 7% in a cell twice as large (5 centres, in SiC, AlN, Si₃N₄ and HfO₂), by up to 3% with a higher cutoff and finer grids (9 centres), and by under 1% when relaxed further (10). In the first two of those tests, weaker couplings changed by up to 11% and 6%. All of those were at the Γ point. For five more centres in smaller cells of InGaZnO₄, In₂O₃ and ZnO, three of them at a mean-value point, the higher cutoff and finer grids changed none by over 4%. In narrower gaps the spin reaches further, and the errors are larger: for Se⁺ in Si, in PBEsol, 512 sites on a mesh changed the nearest Si's coupling by about 20%, and a weaker one by over a factor of two. Each PAW file was tested on a few small radicals or free ions, against all-electron X2C in PySCF in the same functional, with the coupling's operator by our own code. Each isotope below has VASP's error in a for the worst test with s-like spin, and for the worst with pure p or d spin, whose a comes from polarisation alone, where there was such a test. Those errors are percentages of the all-electron HSE06 value, and a positive one lies on the side away from zero. With p or d spin, much of r²SCAN's and PBEsol's difference from HSE06 in a is this error in the core's treatment, so b and the atoms' spins compare the functionals more fairly. The field gradients weren't tested in that way. Quadrupole couplings of B, Zn, Ga, Ge and In may be somewhat off. Searching 61 defects again, with three times the random moves, found a lower state at 7 of their 183 stable charges (4%).", "definitions": "Couplings are for H = S·A·I, with the state's whole spin S, and include the sign of the isotope's magnetic moment. The isotropic part a is the contact term. The axial part b is half of the dipolar principal value of largest size, so an axial tensor has a + 2b along its axis and a − b across it. At g = 2, 28.0 MHz splits a line by 1 mT. Vzz is the electric field gradient's principal value of largest size, and η is |Vxx − Vyy|/|Vzz|. In the methods other than HSE06, b and Vzz are from the principal values whose axes lie nearest to HSE06's. An atom's spin is the net spin, in electrons, of all the space that is nearer to it than to any other atom, so a vacancy's is shared among its neighbours. The parts by angular momentum are those within its PAW sphere, which misses much of a diffuse orbital and can take in some of a neighbour's. Places are in Å from the defect's middle. They and the axes are in the Cartesian frame of the primitive cell below. A small v is a vacancy.", "structure_in_HSE06": {"in_words": "One Si lies between the sites, with 1 N at 2.03 Å and 2 Si at 2.34 to 2.35 Å. One Hf lies 0.38 Å from a 4-fold site of Si, with 4 N at 2.02 to 2.83 Å. A 3-fold site of N is empty, 1.78 Å from the Si and 1.39 Å from the Hf. Those two atoms are 2.68 Å apart. A host's atom between the sites, with an empty site beside it, has sometimes just swung aside, with its bonds whole.", "atoms_as_element_x_y_z_spin": ["Si 1.13 -0.44 0.79 0.42", "Hf -0.60 0.54 -1.01 0.20", "Si -0.45 -1.97 -0.02 0.09", "Si -0.49 0.93 1.81 0.01", "N -0.47 -0.27 -2.85 0.01", "N 0.50 -2.19 1.59 0.04", "N -2.05 1.96 -1.19 0.01", "N 0.90 1.94 -1.19 0.03"]}, "spin_on_all_atoms_by_element": {"HSE06": {"Hf": 0.2, "N": 0.24, "Si": 0.56}, "DD-PBE0": {"Hf": 0.2, "N": 0.24, "Si": 0.56}, "r²SCAN": {"Hf": 0.2, "N": 0.25, "Si": 0.56}, "PBEsol": {"Hf": 0.18, "N": 0.26, "Si": 0.55}}, "isotopes": {"²⁹Si": {"I": "1/2", "γ/2π_MHz/T": -8.465, "natural_abundance_percent": 4.6832, "tests_on_radicals": {"with s-like spin": {"all_electron_a_in_HSE06_MHz": -416, "VASP's_error_percent": {"HSE06": 1, "r²SCAN": -5, "PBEsol": 2}}, "with pure p spin": {"all_electron_a_in_HSE06_MHz": -145, "VASP's_error_percent": {"HSE06": 3, "r²SCAN": -15, "PBEsol": 8}}, "VASP's_error_in_b_in_HSE06_percent": -1}}, "¹⁷⁷Hf": {"I": "7/2", "γ/2π_MHz/T": 1.728, "Q_barn": 3.37, "natural_abundance_percent": 18.6, "tests_on_radicals": {"with pure d spin": "none", "with s-like spin": {"all_electron_a_in_HSE06_MHz": 511, "VASP's_error_percent": {"HSE06": 10, "r²SCAN": 10, "PBEsol": 12}}, "VASP's_error_in_b_in_HSE06_percent": -7}}, "¹⁴N": {"I": "1", "γ/2π_MHz/T": 3.078, "Q_barn": 0.02044, "natural_abundance_percent": 99.632, "tests_on_radicals": {"with s-like spin": {"all_electron_a_in_HSE06_MHz": 127, "VASP's_error_percent": {"HSE06": 2, "r²SCAN": 13, "PBEsol": 5}}, "with pure p spin": {"all_electron_a_in_HSE06_MHz": 26.2, "VASP's_error_percent": {"HSE06": 6, "r²SCAN": 67, "PBEsol": 22}}, "VASP's_error_in_b_in_HSE06_percent": 3}}}, "about_the_shells": "No symmetry was imposed on the runs. The approximate point group has those of the crystal's operations that keep the nearby atoms within 0.07 Å (0.2 Å in a flexible network, if its bonds match), and the main spins and their couplings within 15%, in HSE06 or on a mesh if one was run. Spins and tensors are averaged over it, since the supercell and its k-point often have less symmetry than the defect. Where they split like nuclei by more than that, the group found is too low. A shell is the nuclei of one element that lie about as far from the defect's middle and whose principal values match within about 5% of the largest, by symmetry or by chance. Its values are their mean, and its place, neighbours and axis are those of one of them. Only the defect's own atoms, those with the most spin and the most strongly coupled are given, and none that lies nearly as close to the defect's image in the next cell. The values are for one frozen structure, whose spin can be gathered on fewer atoms than ESR finds. A real centre that hops or tunnels between like distortions shows their average, and one on another of the host's sites may differ.", "approximate_point_group": "C1", "shells": [{"nucleus": "²⁹Si", "count": 1, "role": "the defect's own and the one with the most spin in HSE06", "place_Å": "1.13 -0.44 0.79", "neighbours": "1 N at 2.03 Å and 2 Si at 2.34 to 2.35 Å", "spin_on_each_atom": {"HSE06": 0.419, "DD-PBE0": 0.419, "r²SCAN": 0.414, "PBEsol": 0.394}, "spin_in_its_sphere_in_HSE06": {"s": 0.014, "p": 0.162, "d": 0.003}, "isotropic_a_MHz": {"HSE06": -94.1, "DD-PBE0": -93.1, "r²SCAN": -128, "PBEsol": -125}, "axial_b_MHz": {"HSE06": -57.9, "DD-PBE0": -58.0, "r²SCAN": -57.5, "PBEsol": -51.3}, "principal_values_in_HSE06_MHz": [-210, -40.7, -31.7], "axis_of_b_in_HSE06": "0.50 0.10 0.86"}, {"nucleus": "¹⁷⁷Hf", "count": 1, "role": "the defect's own", "place_Å": "-0.60 0.54 -1.01", "from_the_nearest_atom_with_the_most_spin_Å": 2.68, "neighbours": "4 N at 2.02 to 2.83 Å", "spin_on_each_atom": {"HSE06": 0.203, "DD-PBE0": 0.202, "r²SCAN": 0.198, "PBEsol": 0.184}, "spin_in_its_sphere_in_HSE06": {"s": 0.001, "p": 0.008, "d": 0.141}, "isotropic_a_MHz": {"HSE06": 2.62, "DD-PBE0": 2.6, "r²SCAN": 12.4}, "axial_b_MHz": {"HSE06": 12.6, "DD-PBE0": 12.7, "r²SCAN": 11.9, "PBEsol": 12.2}, "principal_values_in_HSE06_MHz": [27.9, -16.6, -3.39], "axis_of_b_in_HSE06": "0.81 0.40 0.43"}, {"nucleus": "²⁹Si", "count": 1, "place_Å": "-0.49 0.93 1.81", "from_the_nearest_atom_with_the_most_spin_Å": 2.35, "neighbours": "3 N at 1.74 to 1.76 Å and 1 Si at 2.35 Å", "spin_on_each_atom": {"HSE06": 0.014, "DD-PBE0": 0.014, "r²SCAN": 0.013, "PBEsol": 0.018}, "spin_in_its_sphere_in_HSE06": {"s": -0.002, "p": -0.003, "d": 0.004}, "isotropic_a_MHz": {"HSE06": 17.5, "DD-PBE0": 17.4, "r²SCAN": 17.8, "PBEsol": 13.8}, "axial_b_MHz": {"HSE06": 1.47, "DD-PBE0": 1.46, "r²SCAN": 1.53, "PBEsol": 1.34}, "principal_values_in_HSE06_MHz": [20.5, 16.9, 15.2], "axis_of_b_in_HSE06": "0.11 0.67 0.74"}, {"nucleus": "²⁹Si", "count": 1, "place_Å": "-0.45 -1.97 -0.02", "from_the_nearest_atom_with_the_most_spin_Å": 2.34, "neighbours": "3 N at 1.71 to 1.88 Å and 1 Si at 2.34 Å", "spin_on_each_atom": {"HSE06": 0.086, "DD-PBE0": 0.086, "r²SCAN": 0.088, "PBEsol": 0.087}, "spin_in_its_sphere_in_HSE06": {"p": 0.011, "d": 0.015}, "isotropic_a_MHz": {"HSE06": 1.49, "DD-PBE0": 1.3, "r²SCAN": -5.06, "PBEsol": -17.9}, "axial_b_MHz": {"HSE06": -8.69, "DD-PBE0": -8.71, "r²SCAN": -9.17, "PBEsol": -7.19}, "principal_values_in_HSE06_MHz": [-15.9, 14.2, 6.13], "axis_of_b_in_HSE06": "0.64 -0.63 0.44"}, {"nucleus": "¹⁴N", "count": 1, "place_Å": "-2.01 -2.62 0.21", "from_the_nearest_atom_with_the_most_spin_Å": 3.87, "neighbours": "3 Si at 1.71 to 1.72 Å", "spin_on_each_atom": {"HSE06": 0.025, "DD-PBE0": 0.025, "r²SCAN": 0.026, "PBEsol": 0.024}, "spin_in_its_sphere_in_HSE06": {"s": 0.004, "p": 0.014}, "isotropic_a_MHz": {"HSE06": 12.8, "DD-PBE0": 12.8, "r²SCAN": 13.9, "PBEsol": 12.1}, "core's_part_of_a_in_HSE06_MHz": -0.86, "axial_b_MHz": {"HSE06": 1.22, "DD-PBE0": 1.22, "r²SCAN": 1.28, "PBEsol": 1.16}, "principal_values_in_HSE06_MHz": [15.2, 11.7, 11.5], "axis_of_b_in_HSE06": "0.70 0.70 -0.14", "quadrupole_coupling_eQVzz/h_MHz": {"HSE06": -2.17, "DD-PBE0": -2.17, "r²SCAN": -2.15, "PBEsol": -2.01}, "η_in_HSE06": 0.14}, {"nucleus": "²⁹Si", "count": 1, "place_Å": "-2.18 -4.32 0.21", "from_the_nearest_atom_with_the_most_spin_Å": 5.14, "neighbours": "4 N at 1.71 to 1.73 Å", "spin_on_each_atom": {"HSE06": 0.004, "DD-PBE0": 0.004, "r²SCAN": 0.005, "PBEsol": 0.004}, "spin_in_its_sphere_in_HSE06": {"s": 0.001, "p": 0.002, "d": 0.001}, "isotropic_a_MHz": {"HSE06": -10.9, "DD-PBE0": -10.9, "r²SCAN": -12.4, "PBEsol": -11.3}, "axial_b_MHz": {"HSE06": -0.85, "DD-PBE0": -0.86, "r²SCAN": -0.93, "PBEsol": -0.81}, "principal_values_in_HSE06_MHz": [-12.6, -10.1, -9.95], "axis_of_b_in_HSE06": "-0.16 0.98 0.11"}, {"nucleus": "²⁹Si", "count": 1, "place_Å": "2.09 -3.07 -1.29", "from_the_nearest_atom_with_the_most_spin_Å": 3.49, "neighbours": "4 N at 1.71 to 1.76 Å", "spin_on_each_atom": {"HSE06": 0.003, "DD-PBE0": 0.003, "r²SCAN": 0.003, "PBEsol": 0.003}, "spin_in_its_sphere_in_HSE06": {"s": 0.001, "p": 0.001, "d": 0.001}, "isotropic_a_MHz": {"HSE06": -10.3, "DD-PBE0": -10.3, "r²SCAN": -10.7, "PBEsol": -12.0}, "axial_b_MHz": {"HSE06": -0.3, "DD-PBE0": -0.3, "r²SCAN": -0.32, "PBEsol": -0.27}, "principal_values_in_HSE06_MHz": [-10.9, -10.1, -9.83], "axis_of_b_in_HSE06": "0.93 -0.36 -0.12"}, {"nucleus": "¹⁴N", "count": 1, "place_Å": "0.50 -2.19 1.59", "from_the_nearest_atom_with_the_most_spin_Å": 2.03, "neighbours": "4 Si at 1.80 to 2.03 Å", "spin_on_each_atom": {"HSE06": 0.038, "DD-PBE0": 0.039, "r²SCAN": 0.04, "PBEsol": 0.041}, "spin_in_its_sphere_in_HSE06": {"s": 0.001, "p": 0.023}, "isotropic_a_MHz": {"HSE06": 2.65, "DD-PBE0": 2.67, "r²SCAN": 4.25, "PBEsol": 2.54}, "core's_part_of_a_in_HSE06_MHz": -1.9, "axial_b_MHz": {"HSE06": 2.47, "DD-PBE0": 2.48, "r²SCAN": 2.71, "PBEsol": 2.27}, "principal_values_in_HSE06_MHz": [7.6, 0.58, -0.22], "axis_of_b_in_HSE06": "0.50 0.83 0.24", "quadrupole_coupling_eQVzz/h_MHz": {"HSE06": -1.26, "DD-PBE0": -1.26, "r²SCAN": -1.23, "PBEsol": -1.17}, "η_in_HSE06": 0.8}], "agreement_between_methods": {"about": "Each is against HSE06. The overlap is 1 − Σ|s − s′|/Σ(|s| + |s′|) over all atoms, and is 1 where their spins are the same. The counts and the mean are over the shells above that have a principal value of 5 MHz or more in HSE06, and the mean is of the changes' sizes, in the principal value whose axis lies nearest to that of HSE06's largest. DD-PBE0 has nearly HSE06's share of exact exchange in this host, so their agreement is little test.", "DD-PBE0": {"overlap_of_the_atoms'_spins": 1.0, "shells_with_the_same_sign_of_a": "8 of 8", "same_strongest_shell": true, "mean_change_in_the_largest_principal_value_percent": 1}, "r²SCAN": {"overlap_of_the_atoms'_spins": 0.98, "shells_with_the_same_sign_of_a": "7 of 8", "same_strongest_shell": true, "mean_change_in_the_largest_principal_value_percent": 18}, "PBEsol": {"overlap_of_the_atoms'_spins": 0.95, "shells_with_the_same_sign_of_a": "7 of 8", "same_strongest_shell": true, "mean_change_in_the_largest_principal_value_percent": 22}}, "host_crystal": {"space_group": "P6_3/m", "primitive_cell_Å": ["0.0000 0.0000 -2.9061", "3.8027 -6.5865 0.0000", "-7.6055 0.0000 0.0000"], "supercell_matrix": [[0, 2, 1], [0, 1, -1], [-4, -1, 0]], "nearest_image_Å": 13.2}, "run_times": ["a rough start in PBEsol or PBEsol+U, an HSE06 relaxation, and the couplings in HSE06 and then in the three other methods, in VASP (168 atoms): 3,486 s on 16 vCPUs (Intel Xeon)."]}